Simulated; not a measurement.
{"property": "formation energy and charge levels of a defect in a 2D semiconductor or insulator", "host": "monolayer MoSe₂ (2H)", "formula": "MoSe2", "defect": "Zn on a site of Mo beside an adatom of H", "symbol": "Zn_Mo–H_ad", "series": ["Atoms on a site of Mo, beside an adatom of H, in monolayer MoSe₂, with what is put in changing", "Monolayers with Zn on the site of a cation beside H as an adatom, with the host changing"], "method": "Plane-wave PAW DFT in our DFT code, on a free-standing monolayer that repeats only in its plane, with no symmetry and no vibrations. r²SCAN+rVV10 made 118 rough relaxations in a cell of 48 sites at one k-point, from different sites, remade bonds, random moves and net spins, and from the lowest neutral shapes among 120 relaxations in a learned potential. The search had no starts from the learned potential PET-MAD. In 3,051 other cases its starts gave a neutral form over 0.1 eV (4% of a typical gap) below the other first starts' in 1.0%, and such a form of another defect in 2.4%. That test covered only neutral states. r²SCAN+rVV10 relaxed the lowest few at each charge in the main cell of 108 sites at Γ, and HSE06, which has no dispersion here, relaxed the lowest few of those, and each charge's shape at the next. r²SCAN+rVV10 also tried HSE06's lowest. rev-vdW-DF2 relaxed only r²SCAN+rVV10's lowest, or failing that HSE06's. Each of these three functionals has its own lattice, which is held. Forces were brought under 0.025 eV/Å. The charges from −2 to +2 were tried. The screened hybrid is a single point on HSE06's structure. It is r²SCAN with a share of exact exchange that follows the sheet's calculated screening, from 6% at short range to 100% at long range. Spin–orbit coupling is only in the values that name it, which are single points with any moment along the normal. Each listed charge's lowest state in the main cell was tested by our DFT code's search for lower electronic states. A charged cell is corrected to a lone defect by our own form of the dielectric-slab correction (after Komsa and others, Phys. Rev. X 4, 031044), with r²SCAN+rVV10's static polarisabilities and the far atoms' potentials.", "lab_check_and_known_error": "This kind missed its lab check for levels, sites and ionisation energies, and passed it for the type of doping. The levels were measured by tunnelling in Mo and W dichalcogenides on substrates, while these sheets are free, and are themselves uncertain by 0.1 to 0.35 eV. With spin–orbit shifts added, HSE06's one-electron levels missed 21 measured depths by 0.30 eV on average (14% of the gap, against a mark of 10%), mostly by being shallower, and ordered 87% of clearly different pairs rightly. Its charge transition levels missed 12 by 0.29 eV (15%), the screened hybrid's by 0.27 (14%), and both ordered only 55% rightly. HSE06 had the measured type of doping in 24 of 26 cases, and the site, shape or spin in 10 of 14, some of them measured on thicker crystals, and two hosts' ionisation energies missed by 3% on average. Before doubtful measurements were set aside those were 25 of 29, 10 of 15 and, for three hosts, 6%. No formation energy was checked against a measurement. In r²SCAN+rVV10, and mostly in Mo and W dichalcogenides, a cell about twice as large moved formation energies and levels by 0.02 eV on average (under 1% of the mean energy or gap), though a shallow carrier's can move by 0.2. In that functional VASP repeated 49 formation energies to 0.02 eV on average (0.7% of their mean size), and 99 levels to under 0.01 eV (0.3% of the gap). In 59 cases from across this kind, a search with three times the starts found an HSE06 state that was over 0.1 eV lower (4% of a typical gap) at 10 of 195 charges, by up to 0.85 eV, though at none in a Mo or W dichalcogenide.", "definitions": "A defect counts as named while its guests stay near their sites and no other atom leaves its own by most of a bond. Other defects of the same atoms, such as swaps, weren't searched in full. Charge transition levels are thermodynamic, between the lowest shapes and spins found at each charge, and include the weakly screened energy of charging a sheet in vacuum. Of the band gaps, only the screened hybrid's and G₀W₀'s have that energy too, so a level just beyond another method's edge (a negative depth) can be inside a free sheet's gap. The screened hybrid's depths can be a few tenths of an eV too large, as its gap is mostly wider than G₀W₀'s and lacks spin–orbit coupling. A substrate or a dielectric would narrow the gap, and make donors and acceptors shallower. A carrier spreads over the cell if its mean weight on the outer half of the atoms is over 60% of that on all. A charge that is only such a carrier isn't counted, and a method that doesn't hold a charge has no value for its levels. A defect that is positive at mid-gap acts as a donor, and one that is negative as an acceptor, while a neutral one may still be a deep trap. There two charges are given where a level lies within 0.1 eV, and a neutral defect's spread carrier counts as given up. The screening length is 2π times the in-plane polarisability. One-electron levels are Kohn–Sham eigenvalues above that method's valence band, aligned by the far atoms with no charge correction. They're among the ten bands on either side of the last filled one, less those that spread over the cell. Without spin or spin–orbit coupling each holds two electrons. HSE06's solid reservoirs have r²SCAN+rVV10's cells, which are scaled to its own minimum unless they hold layers, chains or molecules. In a limit that is rich in one of the host's elements, the monolayer sets the other's, and no further compound is considered. A method in which the monolayer is unstable against its elements has no such limits. Heights count from the bent sheet, and nearest atoms are in Å from the defect's middle, with z along the normal. Moments are Hirshfeld's. A small v is a vacancy.", "notes": ["Zn_Mo–H_ad(+1) has another spin within 0.05 eV in HSE06, so its spin is undecided.", "Zn_Mo–H_ad(0) has another spin within 0.05 eV in HSE06, so its spin is undecided.", "Zn_Mo–H_ad(-1) is counted, in r²SCAN+rVV10 and the runs that start from it, with a net spin of 2 μB.", "Zn_Mo–H_ad(-1) has another spin within 0.05 eV in HSE06, so its spin is undecided.", "Zn_Mo–H_ad(-1) has opposed moments in HSE06, which favours them, so it may be a broken-symmetry stand-in for the true spin state. Its largest moment is 0.7 μB there, and 0.6 in r²SCAN+rVV10.", "Zn_Mo–H_ad(-2) has opposed moments in HSE06, which favours them, so it may be a broken-symmetry stand-in for the true spin state. Its largest moment is 0.7 μB there, and 0.6 in r²SCAN+rVV10.", "In r²SCAN+rVV10 the level to the charge +2 lies well inside the valence band, and isn't listed.", "In HSE06 the charge +1 is stable over less than 0.15 eV, which is within the method's error.", "In the screened hybrid the charge -2 is stable over less than 0.15 eV, which is within the method's error."], "host_values": {"lattice_constants_Å": {"HSE06": [3.281], "r²SCAN+rVV10": [3.304], "rev-vdW-DF2": [3.304]}, "bonds_in_HSE06_Å": {"Mo–Se": [2.51]}, "band_gap_eV": {"HSE06": 1.98, "screened hybrid": 2.44, "r²SCAN+rVV10": 1.57, "rev-vdW-DF2": 1.49, "r²SCAN+rVV10 with spin–orbit coupling": 1.46, "G₀W₀ from r²SCAN, on HSE06's structure": 2.18}, "valence_band_from_the_vacuum_eV": {"HSE06": -5.72, "screened hybrid": -5.99, "r²SCAN+rVV10": -5.58, "rev-vdW-DF2": -5.53, "r²SCAN+rVV10 with spin–orbit coupling": -5.48}, "static_screening_length_in_r²SCAN+rVV10_Å": 49.5, "carriers_trapped_by_the_perfect_sheet": {"about": "In the same cells and methods, the sheet with no defect was searched for a pair of holes or of electrons that traps itself, from joined atoms and broken bonds, and in HSE06 for a single carrier, from a few distortions. A positive depth means that they are lower trapped than in the band, and a negative one that the state is metastable. No barrier to trapping was calculated, and none of this was checked against a measurement.", "states": [{"carriers": "an electron", "structure_in_HSE06": "No bond is made or broken. The largest moment is 0.53 μB, on Mo.", "transition": "(0/-1)", "below_the_conduction_band_eV": {"HSE06": -0.29, "screened hybrid": -0.07}}]}, "formation_energy_eV_per_formula_unit": {"HSE06": -2.31, "r²SCAN+rVV10": -2.05, "rev-vdW-DF2": -1.85}}, "formation_energy_when_neutral_eV": {"from hcp Zn, H₂ gas and bcc Mo": {"HSE06": 4.45, "r²SCAN+rVV10": 4.17, "rev-vdW-DF2": 4.32}, "on the two limits": "They are lower bounds, since a guest's own compounds with the host's elements may form first, which can raise them by several eV.", "Mo-rich, with Zn from hcp Zn and H from H₂ gas": {"HSE06": 4.45, "r²SCAN+rVV10": 4.17, "rev-vdW-DF2": 4.32}, "Se-rich, with Zn from hcp Zn and H from H₂ gas": {"HSE06": 2.14, "r²SCAN+rVV10": 2.12, "rev-vdW-DF2": 2.48}}, "energy_to_part_it_into_its_two_neutral_defects_eV": {"HSE06": 2.13, "r²SCAN+rVV10": 2.06, "rev-vdW-DF2": 1.95}, "charge_with_the_Fermi_level_at_mid_gap": {"HSE06": "0", "screened hybrid": "0", "r²SCAN+rVV10": "0", "rev-vdW-DF2": "0"}, "charges_stable_within_the_gap": {"HSE06": [1, 0, -1], "screened hybrid": [1, 0, -1, -2]}, "charge_transition_levels": [{"transition": "(+1/0)", "from_the_vacuum_eV": {"HSE06": -5.58, "screened hybrid": -5.58, "r²SCAN+rVV10": -5.58, "rev-vdW-DF2": -5.51, "r²SCAN+rVV10 with spin–orbit coupling": -5.56}, "above_the_valence_band_eV": {"HSE06": 0.14, "screened hybrid": 0.41, "r²SCAN+rVV10": 0.0, "rev-vdW-DF2": 0.02, "r²SCAN+rVV10 with spin–orbit coupling": -0.08}, "below_the_conduction_band_eV": {"HSE06": 1.84, "screened hybrid": 2.03, "r²SCAN+rVV10": 1.57, "rev-vdW-DF2": 1.47, "r²SCAN+rVV10 with spin–orbit coupling": 1.54}}, {"transition": "(0/-1)", "caution": "Some of these results are doubtful; see the notes after them.", "from_the_vacuum_eV": {"HSE06": -4.51, "screened hybrid": -4.52, "r²SCAN+rVV10": -4.55, "rev-vdW-DF2": -4.62, "r²SCAN+rVV10 with spin–orbit coupling": -4.54}, "above_the_valence_band_eV": {"HSE06": 1.21, "screened hybrid": 1.46, "r²SCAN+rVV10": 1.03, "rev-vdW-DF2": 0.91, "r²SCAN+rVV10 with spin–orbit coupling": 0.94}, "below_the_conduction_band_eV": {"HSE06": 0.76, "screened hybrid": 0.97, "r²SCAN+rVV10": 0.54, "rev-vdW-DF2": 0.58, "r²SCAN+rVV10 with spin–orbit coupling": 0.52}, "notes_on_the_results": {"caution": ["At the charge -1, r²SCAN+rVV10 has another shape or spin than HSE06, and rev-vdW-DF2 starts from that."]}}, {"transition": "(-1/-2)", "caution": "Some of these results are doubtful; see the notes after them.", "from_the_vacuum_eV": {"HSE06": -3.7, "screened hybrid": -3.7, "r²SCAN+rVV10": -3.75, "rev-vdW-DF2": -3.82, "r²SCAN+rVV10 with spin–orbit coupling": -3.74}, "above_the_valence_band_eV": {"HSE06": 2.03, "screened hybrid": 2.29, "r²SCAN+rVV10": 1.83, "rev-vdW-DF2": 1.71, "r²SCAN+rVV10 with spin–orbit coupling": 1.74}, "below_the_conduction_band_eV": {"HSE06": -0.05, "screened hybrid": 0.15, "r²SCAN+rVV10": -0.26, "rev-vdW-DF2": -0.22, "r²SCAN+rVV10 with spin–orbit coupling": -0.27}, "notes_on_the_results": {"caution": ["At the charge -1, r²SCAN+rVV10 has another shape or spin than HSE06, and rev-vdW-DF2 starts from that."]}}], "agreement_of_the_methods": "HSE06, r²SCAN+rVV10 and rev-vdW-DF2 agree on the sign of the formation energy from the elements, and span 0.28 eV, or 6% of the largest. HSE06, screened hybrid, r²SCAN+rVV10 and rev-vdW-DF2 agree on its charge at mid-gap. From the vacuum, the 4 functionals' (+1/0) levels span 0.07 eV, or 4% of HSE06's gap. From the vacuum, the 4 functionals' (0/-1) levels span 0.11 eV, or 6% of HSE06's gap. From the vacuum, the 4 functionals' (-1/-2) levels span 0.12 eV, or 6% of HSE06's gap.", "states": [{"charge": 1, "method": "HSE06", "net_spin_μB": 2, "structure": "One Zn lies 0.27 Å along the normal and 0.40 Å sideways from a site of Mo, with 5 Se at 2.45, 2.51 (×2) and 2.58 (×2) Å and 2 Mo at 3.05 Å. From it, that site's other neighbours are 1 Se at 3.16 Å. One H lies 1.23 Å beyond the sheet's outer plane of atoms, leaning from its nearest atom, with 1 Se at 1.48 Å. The Zn and the H are 4.63 Å apart.", "largest_moments_μB": ["Mo 0.52", "Mo 0.52", "Mo 0.37", "Mo 0.37", "Se 0.08", "Mo 0.06", "Mo 0.06"], "Bader_charges_e": ["Zn +0.77", "H -0.07"], "one_electron_levels_in_the_gap_eV": {"HSE06": ["0.05: up, filled, 64% on Mo, 35% on Se", "0.74: up, empty, 60% on Mo, 36% on Se", "1.64: up, empty, 74% on Mo, 25% on Se", "1.93: up, empty, 59% on Mo, 39% on Se", "0.81: down, empty, 57% on Mo, 39% on Se", "1.08: down, empty, 68% on Mo, 30% on Se", "1.17: down, empty, 69% on Mo, 27% on Se"], "r²SCAN+rVV10 with spin–orbit coupling": ["0.03: filled", "0.30: empty", "0.38: empty", "0.59: empty", "0.62: empty", "1.18: empty"]}, "charge_correction_eV": 0.72, "nearest_atoms": ["Zn 1.44 0.83 -0.28", "H -1.44 -0.83 2.94", "Se -0.61 -0.35 1.82", "Se -0.47 -0.27 -1.36", "Se 1.05 2.79 -1.79", "Se 2.94 -0.48 -1.79", "Se 1.07 2.62 1.55", "Se 2.80 -0.38 1.55", "Se -2.23 -3.22 1.75", "Se -3.91 -0.32 1.75", "Mo 4.47 0.54 -0.10", "Mo 2.71 3.60 -0.10", "Mo -0.59 -2.30 0.12", "Mo -2.29 0.64 0.12", "Mo -0.61 3.60 -0.02", "Mo 2.81 -2.32 -0.02", "Se 4.35 2.51 -1.71", "Se 1.15 -3.19 1.69", "Se -2.19 2.60 1.69", "Se 4.31 2.49 1.53"], "next_states_found": [{"higher_by_eV": {"HSE06": 0.01}, "net_spin_μB": 0, "structure": "One Zn lies 0.25 Å along the normal and 0.40 Å sideways from a site of Mo, with 5 Se at 2.46, 2.51 (×2) and 2.57 (×2) Å and 2 Mo at 3.05 Å. From it, that site's other neighbours are 1 Se at 3.15 Å. One H lies 1.23 Å beyond the sheet's outer plane of atoms, leaning from its nearest atom, with 1 Se at 1.48 Å. The Zn and the H are 4.62 Å apart. Its moments are opposed (a broken-symmetry state), so this isn't a true gap between multiplets."}, {"higher_by_eV": {"HSE06": 0.09}, "net_spin_μB": 2, "structure": "One Zn lies 0.42 Å along the normal and 0.39 Å sideways from a site of Mo, with 5 Se at 2.45 (×2), 2.48, 2.57 and 2.66 Å and 2 Mo at 3.05 and 3.09 Å. From it, that site's other neighbours are 1 Se at 3.29 Å. One H lies 1.23 Å beyond the sheet's outer plane of atoms, leaning from its nearest atom, with 1 Se at 1.48 Å. The Zn and the H are 4.76 Å apart."}]}, {"charge": 0, "method": "HSE06", "net_spin_μB": 3, "structure": "One Zn lies 0.31 Å along the normal and 0.39 Å sideways from a site of Mo, with 5 Se at 2.48 (×3) and 2.58 (×2) Å and 2 Mo at 3.06 Å. From it, that site's other neighbours are 1 Se at 3.19 Å. One H lies 1.21 Å beyond the sheet's outer plane of atoms, leaning from its nearest atom, with 1 Se at 1.48 Å. The Zn and the H are 4.67 Å apart.", "largest_moments_μB": ["Mo 0.57", "Mo 0.57", "Mo 0.41", "Mo 0.41", "Mo 0.34", "Mo 0.34", "Se 0.10"], "Bader_charges_e": ["Zn +0.79", "H -0.08"], "one_electron_levels_in_the_gap_eV": {"HSE06": ["0.06: up, filled, 65% on Mo, 32% on Se", "0.15: up, filled, 54% on Mo, 44% on Se", "0.22: up, filled, 58% on Mo, 38% on Se", "1.58: up, empty, 74% on Mo, 25% on Se", "1.91: up, empty, 57% on Mo, 40% on Se", "0.11: down, filled, 81% on Se, 13% on Mo, 6% on Zn", "1.16: down, empty, 61% on Mo, 35% on Se", "1.30: down, empty, 66% on Mo, 32% on Se", "1.37: down, empty, 68% on Mo, 27% on Se"], "r²SCAN+rVV10 with spin–orbit coupling": ["0.06 (×2): filled", "0.11: filled", "0.20: filled", "0.67: empty", "0.78: empty", "0.81: empty", "1.18: empty"]}, "nearest_atoms": ["Zn 1.45 0.84 -0.33", "H -1.45 -0.84 2.92", "Se -0.62 -0.35 1.79", "Se -0.50 -0.29 -1.37", "Se 2.79 -0.34 1.53", "Se 1.10 2.59 1.53", "Se 1.08 2.78 -1.81", "Se 2.95 -0.46 -1.82", "Se -2.24 -3.23 1.75", "Se -3.91 -0.32 1.75", "Mo 4.49 0.60 -0.10", "Mo 2.76 3.59 -0.10", "Mo -0.62 -2.30 0.11", "Mo -2.30 0.62 0.11", "Mo -0.56 3.61 -0.03", "Mo 2.84 -2.28 -0.03", "Se 4.40 2.54 -1.72", "Se 1.17 -3.16 1.67", "Se -2.15 2.59 1.67", "Se 4.36 2.52 1.54"], "next_states_found": [{"higher_by_eV": {"HSE06": 0.05}, "net_spin_μB": 1, "structure": "One Zn lies 0.32 Å along the normal and 0.38 Å sideways from a site of Mo, with 5 Se at 2.48 (×3) and 2.58 (×2) Å and 2 Mo at 3.07 Å. From it, that site's other neighbours are 1 Se at 3.19 Å. One H lies 1.21 Å beyond the sheet's outer plane of atoms, leaning from its nearest atom, with 1 Se at 1.48 Å. The Zn and the H are 4.67 Å apart. Its moments are opposed (a broken-symmetry state), so this isn't a true gap between multiplets."}, {"higher_by_eV": {"HSE06": 0.13}, "net_spin_μB": 3, "structure": "One Zn lies 0.34 Å along the normal and 0.40 Å sideways from a site of Mo, with 5 Se at 2.47 (×3) and 2.61 (×2) Å and 2 Mo at 3.06 Å. From it, that site's other neighbours are 1 Se at 3.53 Å. One H lies 1.70 Å along the normal and 0.79 Å sideways from a site of Mo, with 1 Se at 1.49 Å. The Zn and the H are 2.40 Å apart."}]}, {"charge": -1, "method": "HSE06", "net_spin_μB": 0, "structure": "One Zn lies 0.33 Å along the normal and 0.47 Å sideways from a site of Mo, with 5 Se at 2.47 (×2), 2.52 and 2.58 (×2) Å and 2 Mo at 2.97 Å. From it, that site's other neighbours are 1 Se at 3.26 Å. One H lies 1.21 Å beyond the sheet's outer plane of atoms, leaning from its nearest atom, with 1 Se at 1.48 Å. The Zn and the H are 4.73 Å apart.", "largest_moments_μB": ["Mo -0.67", "Mo 0.66", "Mo -0.22", "Mo 0.22", "Mo 0.14", "Mo -0.14", "Mo 0.06"], "Bader_charges_e": ["Zn +0.79", "H -0.10"], "one_electron_levels_in_the_gap_eV": {"HSE06": ["0.12: up, filled, 63% on Se, 31% on Mo, 5% on Zn", "0.27: up, filled, 50% on Se, 46% on Mo", "0.56: up, filled, 56% on Mo, 39% on Se", "1.40: up, empty, 67% on Mo, 30% on Se", "1.89: up, empty, 69% on Mo, 30% on Se", "0.12: down, filled, 64% on Se, 31% on Mo, 5% on Zn", "0.26: down, filled, 50% on Se, 47% on Mo", "0.56: down, filled, 56% on Mo, 39% on Se", "1.40: down, empty, 67% on Mo, 30% on Se", "1.89: down, empty, 69% on Mo, 30% on Se"], "r²SCAN+rVV10 with spin–orbit coupling": ["0.05: filled", "0.16: filled", "0.23: filled", "0.31: filled", "0.40: filled", "0.56: filled", "0.84: empty", "0.89: empty", "1.40: empty"]}, "charge_correction_eV": 0.71, "nearest_atoms": ["Zn 1.48 0.85 -0.36", "H -1.48 -0.85 2.92", "Se -0.65 -0.38 1.79", "Se -0.52 -0.30 -1.34", "Se 1.05 2.56 1.52", "Se 1.02 2.77 -1.84", "Se 2.74 -0.37 1.52", "Se 2.91 -0.50 -1.84", "Se -2.29 -3.25 1.76", "Se -3.96 -0.36 1.76", "Mo 4.43 0.63 -0.10", "Mo 2.76 3.52 -0.10", "Mo -0.68 -2.33 0.12", "Mo -2.36 0.58 0.12", "Mo -0.57 3.60 -0.03", "Mo 2.83 -2.29 -0.03", "Se 4.39 2.53 -1.74", "Se -2.17 2.56 1.66", "Se 1.14 -3.16 1.66", "Se 4.34 2.51 1.56"], "next_states_found": [{"higher_by_eV": {"HSE06": 0.0}, "net_spin_μB": 2, "structure": "One Zn lies 0.32 Å along the normal and 0.39 Å sideways from a site of Mo, with 5 Se at 2.48 (×2), 2.49, 2.57 and 2.59 Å and 2 Mo at 3.05 Å. From it, that site's other neighbours are 1 Se at 3.17 Å. One H lies 1.20 Å beyond the sheet's outer plane of atoms, leaning from its nearest atom, with 1 Se at 1.48 Å. The Zn and the H are 4.64 Å apart. Its moments are opposed (a broken-symmetry state), so this isn't a true gap between multiplets."}, {"higher_by_eV": {"HSE06": 0.1}, "net_spin_μB": 2, "structure": "One Zn lies 0.35 Å along the normal and 0.50 Å sideways from a site of Mo, with 5 Se at 2.45 (×2), 2.53 and 2.59 (×2) Å and 2 Mo at 2.95 Å. From it, that site's other neighbours are 1 Se at 3.62 Å. One H lies 1.66 Å along the normal and 0.79 Å sideways from a site of Mo, with 1 Se at 1.49 Å. The Zn and the H are 2.43 Å apart."}]}, {"charge": -2, "method": "HSE06", "net_spin_μB": 1, "structure": "One Zn lies 0.28 Å along the normal and 0.48 Å sideways from a site of Mo, with 5 Se at 2.46, 2.48, 2.52 (×2) and 2.56 Å and 2 Mo at 2.96 and 2.98 Å. From it, that site's other neighbours are 1 Se at 3.21 Å. One H lies 1.19 Å beyond the sheet's outer plane of atoms, leaning from its nearest atom, with 1 Se at 1.49 Å. The Zn and the H are 4.68 Å apart.", "largest_moments_μB": ["Mo 0.65", "Mo 0.42", "Mo -0.42", "Mo 0.39", "Mo -0.18", "Mo 0.10", "Mo 0.08"], "Bader_charges_e": ["Zn +0.79", "H -0.12"], "one_electron_levels_in_the_gap_eV": {"HSE06": ["0.25: up, filled, 52% on Se, 43% on Mo", "0.39: up, filled, 61% on Se, 34% on Mo, 5% on Zn", "0.60: up, filled, 64% on Mo, 33% on Se", "0.67: up, filled, 58% on Mo, 38% on Se", "1.84: up, empty, 61% on Mo, 37% on Se", "0.31: down, filled, 78% on Se, 16% on Mo, 6% on Zn", "0.60: down, filled, 56% on Mo, 41% on Se", "0.82: down, filled, 62% on Mo, 34% on Se", "1.55: down, empty, 67% on Mo, 31% on Se"], "r²SCAN+rVV10 with spin–orbit coupling": ["0.25: filled", "0.31: filled", "0.37: filled", "0.60 (×2): filled", "0.67: filled", "0.72: filled", "1.00: empty", "1.44: empty"]}, "charge_correction_eV": 2.88, "nearest_atoms": ["Zn 1.48 0.87 -0.29", "H -1.48 -0.87 2.89", "Se -0.64 -0.39 1.76", "Se -0.51 -0.30 -1.33", "Se 2.71 -0.35 1.54", "Se 2.86 -0.48 -1.81", "Se 1.02 2.77 -1.81", "Se 1.05 2.60 1.54", "Se -2.29 -3.25 1.74", "Se -3.97 -0.37 1.76", "Mo 4.42 0.62 -0.09", "Mo 2.75 3.55 -0.09", "Mo -2.37 0.54 0.11", "Mo -0.66 -2.35 0.11", "Mo 2.78 -2.32 -0.03", "Mo -0.57 3.63 -0.03", "Se 4.36 2.52 -1.72", "Se 1.11 -3.19 1.67", "Se -2.16 2.54 1.64", "Se 4.33 2.50 1.56"], "next_states_found": [{"higher_by_eV": {"HSE06": 0.11}, "net_spin_μB": 1, "structure": "One Zn lies 0.34 Å along the normal and 0.49 Å sideways from a site of Mo, with 5 Se at 2.44, 2.46, 2.52, 2.57 and 2.59 Å and 2 Mo at 2.96 and 2.98 Å. From it, that site's other neighbours are 1 Se at 3.55 Å. One H lies 1.64 Å along the normal and 0.74 Å sideways from a site of Mo, with 1 Se at 1.50 Å. The Zn and the H are 2.37 Å apart. Its moments are opposed (a broken-symmetry state), so this isn't a true gap between multiplets."}, {"higher_by_eV": {"HSE06": 0.34}, "net_spin_μB": 3, "structure": "One Zn lies 0.23 Å along the normal and 0.51 Å sideways from a site of Mo, with 5 Se at 2.48 (×2), 2.53 (×2) and 2.55 Å and 2 Mo at 2.95 Å. From it, that site's other neighbours are 1 Se at 3.24 Å. One H lies 1.22 Å beyond the sheet's outer plane of atoms, leaning from its nearest atom, with 1 Se at 1.48 Å. The Zn and the H are 4.70 Å apart."}]}], "lowest_neutral_shapes_of_the_search": [{"method": "r²SCAN+rVV10, roughly, in the small cell", "above_the_lowest_eV": 0.0, "net_spin_μB": 3, "structure": "One Zn lies 0.34 Å along the normal and 0.41 Å sideways from a site of Mo, with 5 Se at 2.46 (×3) and 2.58 (×2) Å and 2 Mo at 3.04 Å. From it, that site's other neighbours are 1 Se at 3.24 Å. One H lies 1.22 Å beyond the sheet's outer plane of atoms, leaning from its nearest atom, with 1 Se at 1.48 Å. The Zn and the H are 4.71 Å apart."}, {"method": "r²SCAN+rVV10, roughly, in the small cell", "above_the_lowest_eV": 0.07, "net_spin_μB": 3, "structure": "One Zn lies 0.33 Å along the normal and 0.42 Å sideways from a site of Mo, with 5 Se at 2.46 (×3) and 2.58 (×2) Å and 2 Mo at 3.03 Å. From it, that site's other neighbours are 1 Se at 3.56 Å. One H lies 1.73 Å along the normal and 0.81 Å sideways from a site of Mo, with 1 Se at 1.48 Å. The Zn and the H are 2.42 Å apart."}], "run_times": ["r²SCAN+rVV10 single point in our DFT code (48 atoms): 16 s on 4 vCPUs (AMD EPYC).", "r²SCAN+rVV10 rough relaxations of the search, up to eight in turn, in our DFT code, 22 runs (49 atoms): 103 to 2,089 s each on 4 vCPUs (AMD EPYC 9755).", "relaxations with a learned potential, and not DFT (49 atoms): 7 s on one shared H100.", "r²SCAN+rVV10 single point in our DFT code, 6 runs (108 to 109 atoms): 47 to 347 s each on 16 vCPUs (AMD EPYC, AMD EPYC 9755).", "r²SCAN+rVV10 relaxation in our DFT code, 20 runs (109 atoms): 217 to 872 s each on 16 vCPUs (AMD EPYC 9755, Intel Xeon 6975P-C, Intel Xeon Platinum 8488C).", "HSE06 single point in our DFT code (108 atoms): 20 s on one H200.", "HSE06 relaxation in our DFT code, 18 runs (109 atoms): 22 to 72 s each on one H100.", "HSE06 search for a lower electronic state in our DFT code, 4 runs (109 atoms): 64 to 97 s each on one H100.", "r²SCAN+rVV10 search for a lower electronic state in our DFT code, 8 runs (109 atoms): 700 to 5,393 s each on 16 vCPUs (AMD EPYC 9755).", "screened hybrid single point in our DFT code (108 atoms): 43 s on one H200.", "screened hybrid single point with a search for a lower electronic state in our DFT code, 4 runs (109 atoms): 144 to 222 s each on one H100.", "rev-vdW-DF2 single point in our DFT code (108 atoms): 37 s on 16 vCPUs (AMD EPYC).", "rev-vdW-DF2 relaxation with a search for a lower electronic state in our DFT code, 4 runs (109 atoms): 547 to 854 s each on 16 vCPUs (AMD EPYC 9755).", "r²SCAN+rVV10 spin–orbit single point in our DFT code (108 atoms): 20 s on one H200.", "r²SCAN+rVV10 spin–orbit single point with a search for a lower electronic state in our DFT code, 4 runs (109 atoms): 68 to 74 s each on one H100."]}